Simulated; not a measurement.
{"formula": "Zr5Rh4Cu", "space_group": "P4/mmm", "property": "orbital make-up of the electronic states", "method": {"name": "r²SCAN, with Löwdin's projections of the states", "program": "our DFT code", "known_error": "In our tests on 61 crystals, our DFT code and VASP agreed within 0.05 eV on a centre and 1 point on a share nine times in ten, but another choice of orbitals often changes a share by 10 to 60% of itself, and typically moves a centre by 0.1 eV, or by 0.3 for an early metal's d and 0.7 for a metal's p."}, "notes": ["Our DFT code projects the states on free atoms' orbitals, made orthogonal by Löwdin's method, and our own script averages over energy, so counts and shares are approximate.", "A shell's centre is the mean energy of the middle 80% of its filled states, over all its element's atoms, and its marks are the means around their 10% and 90% points. Its count includes its share of the bonds, so a formally empty shell has one too.", "Energies are from the Fermi level, and states are counted down to −12 eV, or −17 for Zr 4d. A shell may have gaps between its marks, so its centre is a mean and needn't be a level. Weight in a distant band can pull a mark far out, and the centre too.", "Densities of states are of both spins, and are converged to about 5%, except beside narrow peaks and in dips. Those at the Fermi level are averaged over about 0.1 eV, so beside a steep edge they take in its tail.", "The rest of the states lies in shells that aren't named, such as most elements' outer s, or in no orbital, as between the atoms. Most metals' empty p shells aren't projected on, so their neighbours' counts and shares take in part of that weight."], "structure": {"cell": {"a": 3.307, "c": 16.072}, "sites": [["Zr", "1a", 0, 0, 0], ["Zr", "2g", 0, 0, 0.2009], ["Zr", "2g", 0, 0, 0.4008], ["Rh", "2h", 0.5, 0.5, 0.0993], ["Rh", "2h", 0.5, 0.5, 0.2992], ["Cu", "1d", 0.5, 0.5, 0.5]], "relaxed_in": "r²SCAN", "starting_structure": "a calculated one from the Alexandria database"}, "values": {"filled_shells": {"Zr 4d": {"electrons_per_atom": 3.0, "centre_eV": -2.79, "lower_mark_eV": -4.7, "upper_mark_eV": -0.4}, "Rh 4d": {"electrons_per_atom": 8.3, "centre_eV": -3.25, "lower_mark_eV": -4.5, "upper_mark_eV": -1.6}, "Cu 3d": {"electrons_per_atom": 9.6, "centre_eV": -3.3, "lower_mark_eV": -4.0, "upper_mark_eV": -2.3}}, "states_at_the_fermi_level_per_eV_per_atom": 0.86, "mean_states_per_eV_per_atom_in_ranges_from_the_fermi_level": {"−1.5 to 0 eV": 0.58, "−0.3 to 0 eV": 0.78, "0 to 0.3 eV": 0.88, "0 to 1.5 eV": 1.16}, "shares_at_the_fermi_level_percent": {"Zr 4d": 56, "Rh 4d": 27, "Cu 3d": 3, "the rest": 14}, "states_at_the_fermi_level_per_eV_per_atom_of_its_element": {"Zr 4d": 0.96, "Rh 4d": 0.59, "Cu 3d": 0.24}}, "ground_state": {"method": "r²SCAN", "program": "our DFT code", "energy_above_hull_meV_per_atom": 67, "magnetic_order": "none"}, "notes_on_the_results": {"notes": ["Within 1.5 eV of the Fermi level the density of states, per eV and atom and averaged over about 0.1 eV, is highest (1.46) at +1.25 eV. Within 1.5 eV of the Fermi level it is lowest (0.33) at −1.30 eV."]}, "run_times": {"this_property": ["Our DFT code, r²SCAN single point with density of states (10 atoms, 363 k-points, 1,600-point k-mesh for the density of states): 18 s on 16 vCPUs (AMD EPYC)."]}}